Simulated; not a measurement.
{"formula": "Rb3Pm(BO3)2", "space_group": "P-3m1", "property": "relaxed structure and formation energy", "method": {"name": "r²SCAN", "program": "our DFT code", "known_error": "On compounds of trivalent lanthanides with 4f in the core in our tests, it missed measured volumes by 1.5% and five formation enthalpies by 0.1 eV per atom on average. Its competing phases and elements may have used any of our builds. Put on one zero, their energies agreed within 0.13 meV per atom in nine of ten, but about one magnetic run in fifty ended in another state."}, "notes": ["A learned potential took the relaxation's first steps, and DFT finished it. No distortion of lower symmetry was looked for, except any that an order of spins or orbitals brings, so the crystal may be unstable against one.", "The hull is built from a list of measured and predicted phases of these elements, in the same method. Most of those were relaxed by a learned potential and then loosely by DFT, which in a few left the potential's cell as it was.", "The density takes Pm's mass number as 145.", "A label such as Rb1 counts that element's sites, in the structure's order.", "Our list of phases has no other structure of this formula, so none was compared.", "Pm is calculated as trivalent, with its 4f electrons held in the core, so their moment and levels are left out. Its PAW file is pslibrary's, regenerated with an added f projector that was set by agreement with VASP.", "Holding 4f in the core leaves false steps in formation energy from one lanthanide to the next. In our tests against measurement, and relative to La₂O₃, the sesquioxides in plain r²SCAN are bound too weakly by 0.4 eV for each Pr, 0.25 for Nd and 0.1 for Sm, and too strongly by up to 0.1 for Tb to Er and 0.2 for Tm. Gd's and Lu's, with 4f in the valence, are 0.15 and 0.2 too weak on that scale. The steps are smaller in alloys. The energy above the hull mostly cancels these steps. A frozen 4f shell overstates the lanthanides' contraction. In our r²SCAN tests against measured cells, insulators' volumes were typically 2% too large with Pr or Nd and 1 to 2% too small with Dy to Tm, against 0.5% too large with Y, La or Lu.", "Promethium has no stable isotope, so this crystal is radioactive.", "The gap in r²SCAN is usually too narrow, but the 4f levels that are left out, above all Pr's and Tb's, can really lie inside a wide gap, and make the real one narrower still."], "structure": {"cell": {"a": 5.699, "c": 7.133}, "sites": [["Rb", "1a", 0, 0, 0], ["Rb", "2d", "1/3", "2/3", 0.2481], ["Pm", "1b", 0, 0, 0.5], ["B", "2d", "1/3", "2/3", 0.6965], ["O", "6i", 0.1928, 0.8072, 0.6961]], "relaxed_in": "r²SCAN", "before_relaxation": {"source": "a calculated one from the Alexandria database", "space_group": "P-3m1", "cell": {"a": 5.74, "c": 7.275}, "sites": [["Rb", "1a", 0, 0, 0], ["Rb", "2d", "1/3", "2/3", 0.2531], ["Pm", "1b", 0, 0, 0.5], ["B", "2d", "1/3", "2/3", 0.6941], ["O", "6i", 0.1925, 0.8075, 0.6934]]}}, "values": {"formation_energy_eV_per_atom": -2.619, "energy_above_hull_meV_per_atom": 0, "band_gap_eV": 3.32, "gap_is_direct": true, "least_direct_gap_eV": 3.32, "density_g_per_cm3": 4.29, "volume_Å3_per_atom": 16.72, "magnetic_order_without_4f_moments": "none", "dimensions_of_bonding": 3, "is_polar": false, "nearest_neighbours_Å": {"B–O": 1.39, "Pm–O": 2.36, "Rb–O": 2.88}, "neighbours": {"Rb1": "6 O at 2.88 Å", "Rb2": "9 O (6 at 2.89 and 3 at 3.48 Å) [3 more O at 4.17 Å]", "Pm": "6 O at 2.36 Å [PmO₆ octahedron]", "B": "3 O at 1.39 Å", "O": "1 B at 1.39 Å, 1 Pm at 2.36 Å and 4 Rb (1 at 2.88, 2 at 2.89 and 1 at 3.48 Å)"}, "shortest_distances_of_other_pairs_Å": {"Rb–B": 3.2, "Rb–Pm": 3.57, "Rb–Rb": 3.74}, "lowest_mixture_of_other_formulas": [{"formula": "Rb4B2O5", "space_group": "C2/c", "share_of_atoms": 0.458, "formation_energy_eV_per_atom": -2.189, "structure_is_by_analogy": true}, {"formula": "RbBO2", "space_group": "R-3c", "share_of_atoms": 0.333, "formation_energy_eV_per_atom": -2.44, "structure_is_from": "the Materials Project"}, {"formula": "Pm2O3", "space_group": "Ia-3", "share_of_atoms": 0.208, "formation_energy_eV_per_atom": -3.675, "structure_is_from": "the Materials Project"}], "energy_above_that_mixture_meV_per_atom": -36}, "notes_on_the_results": {"notes": ["Through its 6 O, Pm shares corners with 6 B. Through its 3 O, B shares corners with 3 Pm. That count leaves out Rb.", "The formation energy is relative to bcc Rb, double hcp Pm, α-rhombohedral B and O₂ molecules.", "The relaxed crystal is itself among the listed phases, one from Alexandria.", "No moments survive from a start with parallel spins.", "The band gap is direct, at Γ."]}, "run_times": {"relaxation_and_ground_state": ["The learned potential PET-OMat, first guess at the structure, which DFT may not use (12 atoms): 9 s on 4 vCPUs (AMD EPYC).", "Our DFT code, r²SCAN single point, 2 runs (12 atoms): 9 s (4×4×4 k-mesh, spin-polarised) and 12 s (243 k-points) on 4 vCPUs (Intel Xeon).", "Our DFT code, r²SCAN relaxation (12 atoms, 4×4×4 k-mesh, 7 steps): 13 s on 4 vCPUs (Intel Xeon).", "Our DFT code, r²SCAN single point with band energies, 2 runs (12 atoms, 4×4×4 k-mesh): 9 s (bands at 7 k-points) and 14 s (bands at 38 k-points) on 4 vCPUs (Intel Xeon).", "Together these used 4.4 vCPU-minutes."]}}